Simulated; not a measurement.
{"formula": "Ba2SeS6", "space_group": "P-1", "property": "large polarons", "method": {"name": "r²SCAN+rVV10, by Fröhlich's model and Feynman's solution of it, from the band masses, the Born charges and the vibrations at Γ, with the response to a field in r²SCAN", "program": "dft", "known_error": "In our tests on six simple semiconductors and halides, the electrons' coupling lay within 20% of the value that follows from measurements in five (listed by Devreese, arXiv:cond-mat/0004497) and was half of it in CuCl (whose measured phonon we took from memory), and holes, edges of d or f bands and compounds of Pb, Bi or Po weren't tested."}, "notes": ["Spin–orbit coupling is left out. Where an edge is made of the levels of Se, other than s levels, it can change that carrier's mass severalfold, and the other values change with the mass.", "Masses are in electron masses, at the polar phonons' energy from each band edge, and α is the Fröhlich coupling. The model leaves out short-range forces, which can trap a carrier whatever its α.", "Here k is in the reciprocal vectors of the cell that is given.", "The remaining notes are on the crystal's structure and ground state.", "The gap in r²SCAN+rVV10 is typically 20 to 30% too narrow, by our tests."], "caution": "Some of these results are doubtful; see the notes after them.", "values": {"electron_frohlich_coupling": null, "electron_polaron_binding_meV": null, "electron_polaron_mass_m_e": null, "hole_frohlich_coupling": null, "hole_polaron_binding_meV": null, "hole_polaron_mass_m_e": null, "mean_longitudinal_polar_phonon_meV": null}, "structure": {"cell": {"a": 6.223, "b": 8.821, "c": 9.433, "alpha": 76.45, "beta": 87.3, "gamma": 80.09}, "sites": [["Ba", "2i", 0.2417, 0.2675, 0.0416], ["Ba", "2i", 0.2467, 0.7614, 0.5651], ["Se", "2i", 0.3657, 0.8537, 0.1842], ["S", "2i", 0.0192, 0.5, 0.2444], ["S", "2i", 0.1949, 0.8667, 0.9771], ["S", "2i", 0.2428, 0.2635, 0.5337], ["S", "2i", 0.2654, 0.1131, 0.3908], ["S", "2i", 0.2657, 0.4841, 0.3862], ["S", "2i", 0.2954, 0.6598, 0.905]], "relaxed_in": "r²SCAN+rVV10", "starting_structure": "a calculated one from the Alexandria database"}, "ground_state": {"method": "r²SCAN+rVV10", "program": "dft", "energy_above_hull_meV_per_atom": 109, "magnetic_order": "none"}, "notes_on_the_results": {"notes": ["A polar vibration is so soft that the coupling depends on small errors in the forces. The lowest polar one lies at 33 cm⁻¹, and its kinetic energy is 56% S, 24% Se and 19% Ba. Adding (2.5 meV)² to the square of each vibration's energy changes the coupling by more than our limit of 8%.", "ε∞ is 5.59 and ε₀ is 11.6, and 1/ε∞ − 1/ε₀, as a mean over directions, is 0.0931. The longitudinal polar modes that screen most lie between 6 and 27 meV. One mean stands for them only roughly. Of all this, only ε∞ counts as a value.", "Electrons, at a point near k = (0.36, 0.01, −0.24): the conductivity mass is 0.93, and α uses ⟨√m⟩² = 1.1. Summed over the polar modes, α is 3.21, and with a mean phonon of 15 meV the length √(ħ/2mω) is 15.1 Å. The polaron is bound by 49.6 meV, and its mass is 2.3. With the band's anisotropy, the coupling is taken to add to the polaron's mass as α = 3.89 would in a round band. By direction and band, the masses run from about 0.44 to 3.2 or more, so one mass stands for them only roughly. None of these numbers for the electrons counts as a value, since they rest on that soft vibration, and since in r²SCAN+rVV10 another valley at the zone-boundary point k = (0, 0.5, 0), or a flat stretch of the band, lies within 0.05 eV of their edge, and the model leaves that out.", "Holes, at the zone-boundary point k = (0.5, 0.5, 0): the conductivity mass is 1.4, and α uses ⟨√m⟩² = 1.6. Summed over the polar modes, α is 3.86, and with a mean phonon of 15 meV the length √(ħ/2mω) is 12.5 Å. The polaron is bound by 60.0 meV, and its mass is 4.7. With the band's anisotropy, the coupling is taken to add to the polaron's mass as α = 4.74 would in a round band. By direction and band, the masses run from about 0.85 to 7.7 or more, so one mass stands for them only roughly. None of these numbers for the holes counts as a value, since they rest on that soft vibration.", "With so narrow a calculated gap, ε∞ and a light band's mass can be far off, and the polarons' values with them."]}, "run_times": {"this_property": ["r²SCAN+rVV10 finite-difference Γ-point phonons with their ground state, 2 runs (18 atoms): 8.0 min (48 k-points) and 16 min (192 k-points) on 16 vCPUs (Intel Xeon).", "r²SCAN DFPT permittivity and Born charges with their ground state (18 atoms, 48 k-points, further k-points of its own for the field's response): 70 s on 16 vCPUs (AMD EPYC).", "r²SCAN+rVV10 single point with band energies, 5 runs (18 atoms, 24 k-points): from 7 s (bands at 1 k-point) to 44 s (bands at 393 k-points) on 16 vCPUs (Intel Xeon), summing to 2.0 min.", "Together these used 7.3 vCPU-hours."]}}